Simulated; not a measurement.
{"formula": "Hf2Ti4Au3C3", "space_group": "C2/c", "property": "Bader charges", "method": {"name": "r²SCAN, with Bader's analysis of the density", "program": "our DFT code", "known_error": "In our tests on over 100 crystals, our DFT code's and VASP's mean charges of an element differed by 0.01 e in the median, and by about 0.3 e at most, in perchlorates, where our DFT code's match a calculation with all the electrons."}, "notes": ["A Bader charge is not an oxidation state: in a salt it's usually smaller, and in an alloy it also counts how the atoms share the space.", "Our own script averages the atoms' charges, and gives any maximum of the density on a bond between two like atoms of a non-metal or metalloid to those atoms.", "Electrons between the atoms, as in an electride, count as an atom's unless the density has a maximum there.", "The values leave out spin–orbit coupling."], "values": {"mean_charges_e": {"Hf": 1.83, "Ti": 1.58, "Au": -1.23, "C": -2.11}, "mean_basin_volumes_Å3": {"Hf": 13.4, "Ti": 9.2, "Au": 23.7, "C": 13.4}}, "structure": {"cell": {"a": 9.443, "b": 5.45, "c": 13.954, "beta": 103.1}, "sites": [["Hf", "8f", 0.0473, 0.082, 0.8967], ["Ti", "8f", 0.1105, 0.4133, 0.0807], ["Ti", "8f", 0.225, 0.4179, 0.4193], ["Au", "4e", 0, 0.5098, 0.25], ["Au", "8f", 0.2032, 0.1195, 0.2496], ["C", "4c", 0.25, 0.25, 0], ["C", "8f", 0.0837, 0.2513, 0.4999]], "relaxed_in": "r²SCAN", "starting_structure": "a calculated one from the Open Quantum Materials Database"}, "ground_state": {"method": "r²SCAN", "program": "our DFT code", "energy_above_hull_meV_per_atom": 34, "magnetic_order": "none"}, "run_times": {"this_property": ["Our DFT code, r²SCAN single point with Bader charges (24 atoms, 288 k-points): 68 s on 16 vCPUs (Intel Xeon)."]}}